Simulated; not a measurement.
{"formula": "Zr2AuZn3", "space_group": "Fmmm", "property": "relaxed structure and formation energy", "method": {"name": "r²SCAN", "program": "our DFT code", "known_error": "On alloys and other crystals with few anions or none in our tests, it missed measured formation enthalpies by 0.05 eV per atom and volumes by 1.5% on average. Its competing phases and elements may have used any of our builds. Put on one zero, their energies agreed within 0.13 meV per atom in nine of ten, but about one magnetic run in fifty ended in another state."}, "notes": ["The values with spin–orbit coupling rest on a further run, with no atom moved and the spins started along c. All the others leave it out. In our tests on six compounds, our DFT code and VASP differed by 0.01 eV per atom on average in the coupling's effect on the formation energy.", "The hull is built from a list of measured and predicted phases of these elements, in the same method. Most of those were relaxed by a learned potential and then loosely by DFT, which in a few left the potential's cell as it was.", "In our tests the cohesive energies of 22 transition metals missed by 0.4 eV per atom on average, and a compound carries its elements' errors in proportion.", "The states at the Fermi level are averaged over about 0.1 eV.", "A label such as Zr1 counts that element's sites, in the structure's order.", "The formation energy is relative to ω-Zr (lower in r²SCAN than its usual form), fcc Au and hcp Zn.", "Our list of phases has no other structure of this formula, so none was compared."], "caution": "Some of these results are doubtful; see the notes after them.", "structure": {"cell": {"a": 6.181, "b": 8.828, "c": 15.319}, "sites": [["Zr", "8f", 0.25, 0.25, 0.25], ["Zr", "8g", 0.2441, 0, 0], ["Au", "8i", 0, 0, 0.1672], ["Zn", "8i", 0, 0, 0.3372], ["Zn", "16m", 0, 0.2451, 0.4186]], "relaxed_in": "r²SCAN", "before_relaxation": {"source": "a calculated one from the Alexandria database", "space_group": "Fmmm", "cell": {"a": 5.992, "b": 9.038, "c": 15.671}, "sites": [["Zr", "8f", 0.25, 0.25, 0.25], ["Zr", "8g", 0.2472, 0, 0], ["Au", "8i", 0, 0, 0.1668], ["Zn", "8i", 0, 0, 0.3365], ["Zn", "16m", 0, 0.2456, 0.4183]]}}, "values": {"formation_energy_eV_per_atom": -0.418, "energy_above_hull_meV_per_atom": 37, "cohesive_energy_eV_per_atom": 3.62, "band_gap_eV": 0.0, "states_at_fermi_level_per_eV_per_atom": 0.54, "unenhanced_sommerfeld_coefficient_mJ_per_K2_per_mol_of_atoms": 1.26, "density_g_per_cm3": 9.15, "volume_Å3_per_atom": 17.42, "magnetic_order": "antiferromagnetic", "kind_of_order_is_decided_in_this_method": true, "net_moment_μB_per_formula_unit": 0.0, "formation_energy_with_spin_orbit_eV_per_atom": -0.434, "band_gap_with_spin_orbit_eV": 0.0, "states_at_fermi_level_with_spin_orbit_per_eV_per_atom": 0.53, "dimensions_of_bonding": 3, "is_polar": false, "nearest_neighbours_Å": {"Zn–Zn": 2.49, "Au–Zn": 2.6, "Zr–Zn": 2.95, "Zr–Au": 2.97}, "neighbours": {"Zr1": "4 Au at 2.98 Å, 8 Zn at 3.01 Å and 2 Zr at 3.09 Å", "Zr2": "10 Zn (2 at 2.95, 4 at 2.96 and 4 at 2.98 Å), 2 Au at 2.97 Å and 2 Zr at 3.02 and 3.16 Å", "Au": "5 Zn (1 at 2.60, 2 at 2.61 and 2 at 3.09 Å) and 6 Zr (2 at 2.97 and 4 at 2.98 Å)", "Zn1": "2 Zn at 2.50 Å, 3 Au (1 at 2.60 and 2 at 3.09 Å) and 6 Zr (2 at 2.95 and 4 at 3.01 Å)", "Zn2": "4 Zn (1 at 2.49, 1 at 2.50 and 2 at 3.09 Å), 1 Au at 2.61 Å and 6 Zr (2 at 2.96, 2 at 2.98 and 2 at 3.01 Å)"}, "shortest_distances_of_other_pairs_Å": {"Au–Au": 4.0}, "lowest_mixture_of_other_formulas": [{"formula": "ZrZn2", "space_group": "Fd-3m", "share_of_atoms": 0.5, "formation_energy_eV_per_atom": -0.374, "structure_is_from": "the Materials Project"}, {"formula": "ZrAuZn", "space_group": "P6_3/mmc", "share_of_atoms": 0.5, "formation_energy_eV_per_atom": -0.536, "structure_is_from": "Alexandria"}], "energy_above_that_mixture_meV_per_atom": 37}, "notes_on_the_results": {"notes": ["DFT reaches this structure both by itself and after a learned potential has taken the relaxation's first steps. No distortion of lower symmetry was looked for, except any that an order of spins or orbitals brings, so the crystal may be unstable against one.", "DFT often gives a metal weak moments that the real one lacks, so this one's may not be real.", "In its magnetic order, a distortion shifts atoms by up to 0.02 Å, which is averaged out in the structure that is given."]}, "run_times": {"relaxation_and_ground_state": ["The learned potential PET-MAD, first guess at the structure, which DFT may not use (12 atoms): 16 s on 4 vCPUs (AMD EPYC).", "Our DFT code, r²SCAN single point, 8 runs (12 atoms): from 13 s (189 k-points, light settings) to 37 s (189 k-points, spin-polarised, light settings) on 4 vCPUs (AMD EPYC), summing to 3.4 min.", "Our DFT code, r²SCAN single point, 14 runs (spin-polarised): from 22 s (24 atoms, 96 k-points, light settings) to 72 s (24 atoms, 240 k-points) on 16 vCPUs (AMD EPYC), summing to 10 min.", "Our DFT code, r²SCAN relaxation, 4 runs (spin-polarised): from 24 s (12 atoms, 189 k-points, 5 steps) to 2.9 min (24 atoms, 240 k-points, 4 steps) on 16 vCPUs (AMD EPYC), summing to 6.3 min.", "Our DFT code, r²SCAN relaxation (12 atoms, 75 k-points, 5 steps): 16 s on 4 vCPUs (AMD EPYC).", "Our DFT code, r²SCAN single point, 5 runs (spin-polarised, light settings): from 62 s to 2.9 min (both of those: 24 atoms, 96 k-points) on 16 vCPUs (AMD EPYC), summing to 7.7 min.", "Our DFT code, r²SCAN single point with band energies (24 atoms, 240 k-points, bands at 298 k-points, spin-polarised): 3.4 min on 16 vCPUs (AMD EPYC).", "Our DFT code, r²SCAN single point with density of states (24 atoms, 64 k-points, 512-point k-mesh for the density of states, spin-polarised): 67 s on 16 vCPUs (AMD EPYC).", "Our DFT code, r²SCAN+SOC single point with density of states (24 atoms, 64 k-points, 512-point k-mesh for the density of states): 4.6 min on 16 vCPUs (AMD EPYC).", "Together these used 9.1 vCPU-hours."]}}